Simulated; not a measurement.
{"formula": "InN", "space_group": "F-43m", "property": "point defect", "of": {"defect": "N on In's site"}, "method": {"name": "HSE06 supercell at one k-point, with the atoms held where r²SCAN left them after a search in PBEsol, and corrected for its size", "program": "VASP 6.6.1, with our DFT code for the band gap and the permittivities, and pydefect 0.10.1 for the correction", "known_error": "This sort of defect wasn't checked systematically, but donors' levels deeper than 0.1 eV were 0.3 eV from measured ones on average, and anion vacancies' 0.5 eV; those tests had no host whose gap r²SCAN closes."}, "notes": ["A shallow level's depth isn't the hybrid's own, since the model takes its mass and permittivity from the study in r²SCAN."], "caution": "Some of these results are doubtful; see the notes after them.", "values": {"host_band_gap_eV": 0.47, "stable_charges": null, "transition_levels": [{"charges": "+2/+1", "above_valence_band_eV": 0.45, "below_conduction_band_eV": 0.02, "kind": "shallow donor"}, {"charges": "+1/0", "above_valence_band_eV": 0.47, "below_conduction_band_eV": 0.0, "kind": "shallow donor"}]}, "structure": {"cell": {"a": 4.999}, "sites": [["In", "4a", 0, 0, 0], ["N", "4c", 0.25, 0.25, 0.25]], "relaxed_in": "r²SCAN", "starting_structure": "a calculated one from the Open Quantum Materials Database"}, "ground_state": {"method": "r²SCAN", "program": "our DFT code", "energy_above_hull_meV_per_atom": 13, "magnetic_order": "none"}, "notes_on_the_results": {"notes": ["Charges from +2 to 0 were calculated, in a supercell of 54 atoms whose images lie 10.6 Å apart. There, at one mean-value k-point, away from Γ, VASP relaxed twelve defect structures with PBEsol, and then, with r²SCAN, the best at each charge that the defect held. A relaxation stops, often at its first step in the second functional, once it is predicted to gain under 4 meV more in the first or 8 meV in the second, and that gain is counted. One that runs out of steps may have up to 50 meV left. The size correction (after Kumagai and Oba) uses a static permittivity of 12.7, from our DFT code's perturbation theory with r²SCAN. That functional gives this crystal next to no gap, so the permittivity is a rough one, from a coarse k-mesh that avoids the points of high symmetry, and with the response to a field in HSE06.", "VASP then ran HSE06 on two of the defect's structures and on the perfect cell, with the atoms held. Those are the states that were stable in r²SCAN or might become so, and the hybrid hasn't tested any other charge. The valence-band top is the perfect cell's highest level, moved by r²SCAN's step from its k-point to the true top, and the gap of 0.5 eV is HSE06's by our DFT code.", "The study in r²SCAN has these doubts. A separate search, for the crystal's doping limits, found this defect lower, with a formation energy at the valence-band top of 4.61 eV at a charge of +3. So which charges are stable isn't settled, nor is any level or energy that this undercuts. The hybrid ran only on its structures, so a level beside a charge of +3 isn't settled here either.", "As the Fermi level rises through the gap, the defect's charge seems to go from +2 to +1, then 0. (+2/+1) is shallow: no deeper state of its electron was found, and a hydrogen-like model with a calculated band mass of 0.065 free-electron masses binds it by roughly 0.022 eV. (+1/0) is shallow: no deeper state of its electron was found, and a hydrogen-like model with a calculated band mass of 0.065 free-electron masses binds it by under 0.01 eV. No negative state was found to be stable in the gap.", "Counting from the valence-band top, the study from r²SCAN's energies, in the same gap, has (+2/+1) shallow, about 0.022 eV from the conduction-band bottom by a hydrogen-like model; (+1/0) shallow, under 0.01 eV from the conduction-band bottom by a hydrogen-like model.", "At a charge of +2, it has 3 N at 1.39 Å, where In had 4 N at 2.16 Å (of which 1 N is now 3.01 Å away), and lies 0.6 Å off the site.", "At a charge of +2, HSE06 leaves a force of 0.8 eV/Å, net of any in the perfect cell, on an atom, so that state might gain up to some tenths of an eV by relaxing.", "No run was made at a negative charge, since the search stops where PBEsol shows no level of the defect's own for more electrons, so such a state isn't ruled out.", "With so narrow a gap in r²SCAN the bands are far from parabolic, so the band mass is rough, and so is a shallow level's depth. Only the nearest neighbours are listed, so longer bonds may be left out.", "In r²SCAN the crystal's bands meet or nearly do, so its step to the valence-band top is rough.", "The remaining notes are on the crystal's structure and ground state.", "The crystal lies 13 meV per atom above another structure of this formula, a measured one (COD 1010169) in space group P6_3mc.", "The ground state's bands, in r²SCAN, touch or overlap only slightly, and that functional can close a real gap."]}, "run_times": {"this_property": ["Our DFT code, r²SCAN single point, 2 runs (2 atoms): 3 s (7×7×7 k-mesh) and 6 s (19×19×19 k-mesh) on 4 vCPUs (AMD EPYC).", "Our DFT code, HSE06 single point (2 atoms, 8×8×8 k-mesh): 4 s on 16 vCPUs (AMD EPYC).", "Our DFT code, HSE06 single point with band energies (2 atoms, 8×8×8 k-mesh, bands at 2 k-points): 9 s on 16 vCPUs (AMD EPYC).", "Our DFT code, r²SCAN single point with band energies (2 atoms, 8×8×8 k-mesh, bands at 4 k-points): 4 s on 4 vCPUs (AMD EPYC).", "Our DFT code, r²SCAN DFPT permittivity and Born charges with their ground state, stopped by an error (2 atoms, 6×6×6 k-mesh): 2 s on 16 vCPUs (AMD EPYC).", "Our DFT code, HSE06 DFPT permittivity and Born charges with their ground state (2 atoms, 6×6×6 k-mesh): 2.7 min on 16 vCPUs (Intel Xeon).", "Our DFT code, r²SCAN DFPT Γ-point phonons with their ground state (2 atoms, 6×6×6 k-mesh): 13 s on 4 vCPUs (AMD EPYC).", "pydefect, finite-size charge corrections, 11 runs: 2 to 3 s each on 4 vCPUs (AMD EPYC), summing to 23 s.", "Its runs, timed or not, include those on the perfect crystal, and the semilocal search for the defect's structures."]}}